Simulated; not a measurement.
{"formula": "LaFe9Ge4", "space_group": "I4/mcm", "property": "orbital make-up of the electronic states", "method": {"name": "r²SCAN, with Löwdin's projections of the states", "program": "our DFT code", "known_error": "In our tests on 61 crystals, our DFT code and VASP agreed within 0.05 eV on a centre and 1 point on a share nine times in ten, but another choice of orbitals often changes a share by 10 to 60% of itself, and typically moves a centre by 0.1 eV, or by 0.3 for an early metal's d and 0.7 for a metal's p."}, "notes": ["Our DFT code projects the states on free atoms' orbitals, made orthogonal by Löwdin's method, and our own script averages over energy, so counts and shares are approximate.", "A shell's centre is the mean energy of the middle 80% of its filled states, over all its element's atoms, and its marks are the means around their 10% and 90% points. Its count includes its share of the bonds, so a formally empty shell has one too.", "Energies are from the Fermi level, and states are counted down to −12 eV, or −17 for La 5d, Ge 4s and Ge 4p. A shell may have gaps between its marks, so its centre is a mean and needn't be a level. Weight in a distant band can pull a mark far out, and the centre too.", "Densities of states are of both spins, and are converged to about 5%, except beside narrow peaks and in dips. Those at the Fermi level are averaged over about 0.1 eV, so beside a steep edge they take in its tail.", "The rest of the states lies in shells that aren't named, such as most elements' outer s, or in no orbital, as between the atoms. Most metals' empty p shells aren't projected on, so their neighbours' counts and shares take in part of that weight.", "The d shell of La is wide enough to take in part of the neighbours' states, so its weight in the filled states and at the Fermi level can be too high.", "The f shell of La is empty in the free atom, so its count is mixed in from other states, and its weight in the filled states and at the Fermi level depends much on the projection.", "The remaining notes are on the crystal's structure and ground state.", "r²SCAN puts the magnetic metals Cr, Fe and Co too low in energy beside many of their compounds, so one that has been made can seem unstable, most of all where that element is among its competing phases.", "r²SCAN can give a metal moments that are too large, or that the real one lacks, and can choose the wrong order."], "structure": {"cell": {"a": 8.232, "c": 12}, "sites": [["La", "4a", 0, 0, 0.25], ["Fe", "4d", 0, 0.5, 0], ["Fe", "16k", 0.0623, 0.2041, 0], ["Fe", "16l", 0.1109, 0.6109, 0.3248], ["Ge", "16l", 0.1814, 0.6814, 0.1255]], "relaxed_in": "r²SCAN", "starting_structure": "a calculated one from the Alexandria database"}, "values": {"filled_shells": {"La 5d": {"electrons_per_atom": 2.4, "centre_eV": -2.43, "lower_mark_eV": -7.5, "upper_mark_eV": -0.3}, "La 4f": {"electrons_per_atom": 0.2, "centre_eV": -1.61, "lower_mark_eV": -4.8, "upper_mark_eV": -0.2}, "Fe 3d": {"electrons_per_atom": 6.7, "centre_eV": -2.7, "lower_mark_eV": -4.7, "upper_mark_eV": -0.8}, "Ge 4s": {"electrons_per_atom": 1.5, "centre_eV": -9.36, "lower_mark_eV": -11.1, "upper_mark_eV": -4.0}, "Ge 4p": {"electrons_per_atom": 3.3, "centre_eV": -3.77, "lower_mark_eV": -6.5, "upper_mark_eV": -0.8}}, "states_at_the_fermi_level_per_eV_per_atom": 0.61, "mean_states_per_eV_per_atom_in_ranges_from_the_fermi_level": {"−1.5 to 0 eV": 0.9, "−0.3 to 0 eV": 0.73, "0 to 0.3 eV": 0.47, "0 to 1.5 eV": 0.64}, "shares_at_the_fermi_level_percent": {"Fe 3d": 69, "Ge 4p": 14, "La 5d": 7, "La 4f": 1, "Ge 4s": 1, "the rest": 8}, "states_at_the_fermi_level_per_eV_per_atom_of_its_element": {"La 5d": 0.61, "La 4f": 0.11, "Fe 3d": 0.66, "Ge 4s": 0.027, "Ge 4p": 0.29}}, "ground_state": {"method": "r²SCAN", "program": "our DFT code", "energy_above_hull_meV_per_atom": 38, "magnetic_order": "ferromagnetic"}, "notes_on_the_results": {"notes": ["Within 1.5 eV of the Fermi level the density of states, per eV and atom and averaged over about 0.1 eV, is highest (1.16) at −1.10 eV. Within 1.5 eV of the Fermi level it is lowest (0.42) at +0.25 eV."]}, "run_times": {"this_property": ["Our DFT code, r²SCAN single point with density of states (28 atoms, 6×6×6 k-mesh, 11×11×11 k-mesh for the density of states, spin-polarised): 7.7 min on 16 vCPUs (Intel Xeon)."]}}